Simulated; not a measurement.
{"formula": "RbKZrBr6", "space_group": "P-31c", "property": "effective masses", "method": {"name": "r²SCAN+rVV10 without spin–orbit coupling or phonons, as the bare bands' conductivity masses, averaged over each edge's carriers at 300 K", "program": "The DFT code and BoltzTraP2 26.3.1"}, "notes": ["A carrier's mass is the harmonic mean over directions.", "The distance to the next band is the least at one k-point, among the states within 0.1 eV of the edge.", "The remaining notes are on the crystal's structure and ground state.", "The gap of a halide in r²SCAN+rVV10 is typically 25 to 35% too narrow, by our tests."], "caution": "Some of these results are doubtful; see the notes after them.", "values": {"electron_mass_mₑ": 14, "electron_masses_by_direction_mₑ": {"in the ab plane": 16, "along c": 13}, "electron_density_of_states_mass_mₑ": 14, "effective_density_of_conduction_states_at_300_K_per_cm3": 1.3e+21, "conduction_bottom_at": "Γ", "distance_to_the_next_conduction_band_eV": 0.0, "hole_mass_mₑ": 4.1, "hole_masses_by_direction_mₑ": {"in the ab plane": 9.0, "along c": 1.9}, "hole_density_of_states_mass_mₑ": 11, "effective_density_of_valence_states_at_300_K_per_cm3": 9.7e+20, "valence_top_at": "Γ", "distance_to_the_next_valence_band_eV": 0.0}, "structure": {"cell": {"a": 7.911, "c": 12.642}, "sites": [["Rb", "2b", 0, 0, 0], ["K", "2c", "1/3", "2/3", 0.25], ["Zr", "2d", "2/3", "1/3", 0.25], ["Br", "12i", 0.0583, 0.3992, 0.6291]], "relaxed_in": "r²SCAN+rVV10", "starting_structure": "a calculated one from the Alexandria database"}, "ground_state": {"method": "r²SCAN+rVV10", "program": "dft", "energy_above_hull_meV_per_atom": 67, "magnetic_order": "none"}, "notes_on_the_results": {"on_the_method": {"known_error": "We have no test on bands as narrow as its electrons' and holes', whose masses depend strongly on the functional, and whose real carriers often hop as small polarons."}}, "run_times": {"this_property": ["r²SCAN+rVV10 single point with band energies, 6 runs (18 atoms, 18 k-points): from 6 s (bands at 16 k-points) to 60 s (bands at 320 k-points) on 16 vCPUs, summing to 2.2 min.", "BoltzTraP2, band interpolation and Boltzmann transport (18 atoms, 16 bands, 379 irreducible k-points): 9 s on 4 vCPUs (Intel Xeon).", "Together these used 37 vCPU-minutes."]}}